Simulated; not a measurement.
{"formula": "Pr2O2Te", "space_group": "I4/mmm", "property": "point defect", "of": {"defect": "Zr on Pr's site"}, "method": {"name": "HSE06 supercell at one k-point, with the atoms held where r²SCAN left them after a search in PBEsol, and corrected for its size", "program": "VASP 6.6.1, with our DFT code for the band gap and the permittivities, and pydefect 0.10.1 for the correction"}, "notes": ["Charges from +1 to −1 were calculated, in a supercell of 60 atoms whose images lie 11.6 Å apart. There, at one mean-value k-point, away from Γ, VASP relaxed eight defect structures with PBEsol, and then, with r²SCAN, the best at each charge that the defect held. A relaxation stops, often at its first step in the second functional, once it is predicted to gain under 4 meV more in the first or 8 meV in the second, and that gain is counted. One that runs out of steps may have up to 50 meV left. The size correction (after Kumagai and Oba) uses a static permittivity of 14 to 23 by axis.", "Only the nearest neighbours are listed, so longer bonds may be left out.", "The remaining notes are on the crystal's structure and ground state.", "Pr is calculated as trivalent, with its 4f electrons held in the core, so their moment and levels are left out. Its PAW file is pslibrary's, regenerated with an added f projector that was set by agreement with VASP.", "Pr's filled 4f level can really lie above the anions' bands, and narrow the gap greatly.", "The gap in r²SCAN is usually too narrow, unless a real 4f level lies inside it.", "With spin–orbit coupling a gap in r²SCAN is usually too narrow, so it needn't be nearer the real one than the gap without.", "The ground state's values with spin–orbit coupling are our DFT code's without it, plus the changes that VASP finds in r²SCAN, since our DFT code can't add it with our PAW files that hold 4f electrons in the core."], "caution": "Some of these results are doubtful; see the notes after them.", "structure": {"cell": {"a": 4.097, "c": 13.063}, "sites": [["Pr", "4e", 0, 0, 0.3406], ["O", "4d", 0, 0.5, 0.25], ["Te", "2a", 0, 0, 0]], "relaxed_in": "r²SCAN", "starting_structure": "a measured one from the Crystallography Open Database"}, "values": {"host_band_gap_eV": 2.36, "stable_charges": [1, 0], "further_charges_may_be_stable": true, "transition_levels": [{"charges": "+1/0", "above_valence_band_eV": 1.75, "below_conduction_band_eV": 0.61}]}, "ground_state": {"method": "r²SCAN", "program": "our DFT code", "energy_above_hull_meV_per_atom": 0, "magnetic_order_without_4f_moments": "none"}, "notes_on_the_results": {"notes": ["VASP then ran HSE06 on three of the defect's structures and on the perfect cell, with the atoms held. Those are the states that were stable in r²SCAN or might become so, with any other spin that lay lowest in PBEsol but that neither of the two could hold, and the hybrid hasn't tested any other charge. The valence-band top is the perfect cell's highest level, moved by r²SCAN's step from its k-point to the true top, and the gap of 2.4 eV is HSE06's by our DFT code. These values leave out spin–orbit coupling, which narrows the ground state's gap by 0.12 eV. The 4f electrons of Pr are held in the core, so any band edge, level or trapping that they would bring is left out.", "As the Fermi level rises through the gap, the defect's charge goes from +1 to 0. (+1/0) lies 1.75 eV above the valence-band top and 0.61 eV below the conduction-band bottom. No negative state was found to be stable in the gap (but no starting structure put a second electron into the first one's distortion).", "Counting from the valence-band top, the study from r²SCAN's energies, in the same gap, has (+1/0) at 1.61 eV. That study's energy at a charge of 0 isn't plain r²SCAN's, whose self-interaction tends to spread a carrier. The trapped electron's energy is taken from its orbital, as calculated in the same structure without that carrier.", "At a charge of +1, it has 4 O at 2.08 Å, where Pr had 4 O at 2.37 Å, and lies 0.3 Å off the site. At a charge of 0, with one unpaired electron and 74% of the atoms' spin on one Zr, it has 4 O at 2.10 Å, where Pr had 4 O at 2.37 Å, and lies 0.3 Å off the site.", "With self-interaction taken out, the study in r²SCAN traps an electron 0.75 eV from the conduction-band bottom, at a charge of 0. Methods can differ by half an eV or more on such a carrier, even on one structure.", "Where Zr has a partly filled d or f shell, its levels are less sure, since its structures and spins come from semilocal functionals, and a hybrid too can misplace such a shell. At a charge of −1 the extra electrons spread widely from each of the search's usual starting structures that settled in PBEsol, whose conduction band lies too low. So two distorted starting structures were relaxed again at a k-point where that band lies 0.09 eV higher. None gave a settled structure with those electrons localised in the gap. A DX centre isn't ruled out.", "The remaining notes are on the crystal's structure and ground state.", "The ground state's band edges weren't searched for again with spin–orbit coupling, so its gap with that may be too wide."], "on_the_method": {"known_error": "Twenty donors' levels were 0.13 eV from measured ones on average, but the eight deeper than 0.1 eV were 0.3 off and the worst 1.2."}}, "run_times": {"this_property": ["Our DFT code, r²SCAN single point (5 atoms, 100 k-points): 9 s on 4 vCPUs (Intel Xeon).", "Our DFT code, HSE06 single point with band energies (5 atoms, 147 k-points, bands at 4 k-points): 44 s on 16 vCPUs (AMD EPYC).", "Our DFT code, r²SCAN single point with band energies (5 atoms, 147 k-points, bands at 4 k-points): 11 s on 4 vCPUs (Intel Xeon).", "Our DFT code, r²SCAN DFPT Γ-point phonons, permittivity and Born charges with their ground state (5 atoms, 147 k-points, 256-point k-mesh for the field's response in a reduced basis, 1,872-point k-mesh for the sum of the electric susceptibility): 3.2 min on 4 vCPUs (Intel Xeon).", "pydefect, finite-size charge corrections, 14 runs: 2 to 4 s each on 4 vCPUs, summing to 41 s.", "Its runs, timed or not, include those on the perfect crystal, and the semilocal search for the defect's structures."]}}